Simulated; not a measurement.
{"formula": "Mg3CuAl3Si2", "space_group": "P-62m", "property": "plasma frequency and Fermi velocity", "method": {"name": "r²SCAN", "program": "The DFT code and BoltzTraP2 26.3.1", "known_error": "In our tests on 28 metals, its plasma frequencies missed the measured ones by 13% in the median and were mostly too high, most of all in the magnets Fe and FeSn, at 1.7 and 2.6 times the measured."}, "notes": ["BoltzTraP2 interpolated the bands from 288 irreducible k-points. The sums over the Fermi surface are at 300 K, without spin–orbit coupling. The plasma frequency is Drude's, unscreened. All electrons are taken to have one mean free path λ, which isn't calculated. Correlations that make electrons heavier are left out."], "structure": {"cell": {"a": 6.608, "c": 3.998}, "sites": [["Mg", "3f", 0.4044, 0, 0], ["Cu", "1a", 0, 0, 0], ["Al", "3g", 0.757, 0, 0.5], ["Si", "2d", "1/3", "2/3", 0.5]], "relaxed_in": "r²SCAN", "starting_structure": "a calculated one from the Alexandria database"}, "values": {"plasma_frequency_eV": 4.45, "rms_fermi_velocity_1e5_m_per_s": 6.53, "resistivity_times_mean_free_path_1e-16_ohm_m2": 17.4, "lowest_plasma_frequency_eV": 4.39, "highest_plasma_frequency_eV": 4.56, "resistivity_times_mean_free_path_along_best_axis_1e-16_ohm_m2": 16.9, "resistivity_times_mean_free_path_along_worst_axis_1e-16_ohm_m2": 18.4}, "ground_state": {"method": "r²SCAN", "program": "dft", "energy_above_hull_meV_per_atom": 36, "magnetic_order": "none"}, "notes_on_the_results": {"notes": ["The plasma frequency is 4.39 eV in the ab plane and 4.56 along c, with a root mean square of 4.45. On their own k-mesh, these sums have 0.30 states per eV and atom at the Fermi level.", "The resistivity times λ is 16.9 × 10⁻¹⁶ Ω m² in the ab plane and 18.4 along c, with a harmonic mean of 17.4."]}, "run_times": {"this_property": ["r²SCAN single point with band energies, 2 runs (9 atoms, 360 k-points): 15 s (bands at 126 k-points) and 16 s (bands at 56 k-points) on 4 vCPUs (AMD EPYC).", "r²SCAN single point with band energies, 3 runs (9 atoms, 360 k-points): from 9 s (bands at 288 k-points) to 13 s (bands at 320 k-points) on 16 vCPUs (AMD EPYC), summing to 34 s.", "BoltzTraP2, band interpolation and Boltzmann transport, 3 runs (9 atoms, 6 bands): from 8 s (288 irreducible k-points) to 10 s (126 irreducible k-points) on 4 vCPUs (AMD EPYC), summing to 28 s.", "Together these used 13 vCPU-minutes."]}}